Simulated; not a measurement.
{"formula": "Ca2Sb", "space_group": "I4/mmm", "property": "point defect", "of": {"defect": "Te on Sb's site"}, "method": {"name": "HSE06 supercell at one k-point, with the atoms held where r²SCAN+rVV10 left them after a search in PBEsol, and corrected for its size", "program": "VASP 6.6.1, with our DFT code for the band gap and the permittivities, and pydefect 0.10.1 for the correction", "known_error": "Twenty donors' levels were 0.13 eV from measured ones on average, but the eight deeper than 0.1 eV were 0.3 off and the worst 1.2; those tests had no host whose gap r²SCAN closes."}, "notes": ["Only the nearest neighbours are listed, so longer bonds may be left out."], "caution": "Some of these results are doubtful; see the notes after them.", "structure": {"cell": {"a": 4.74, "c": 16.645}, "sites": [["Ca", "4c", 0, 0.5, 0], ["Ca", "4e", 0, 0, 0.1752], ["Sb", "4e", 0, 0, 0.3644]], "relaxed_in": "r²SCAN+rVV10", "starting_structure": "a calculated one from the Materials Project"}, "values": {"host_band_gap_eV": 0.43, "stable_charges": [1, 0], "further_charges_may_be_stable": true, "transition_levels": [{"charges": "+1/0", "above_valence_band_eV": null, "below_conduction_band_eV": null}]}, "ground_state": {"method": "r²SCAN+rVV10", "program": "our DFT code", "energy_above_hull_meV_per_atom": 0, "magnetic_order": "none"}, "notes_on_the_results": {"notes": ["Charges from +1 to −1 were calculated, in a supercell of 48 atoms whose images lie 9.5 Å apart. There, at one mean-value k-point, away from Γ, VASP relaxed ten defect structures with PBEsol, and then, with r²SCAN+rVV10, the best at each charge that the defect held. A relaxation stops, often at its first step in the second functional, once it is predicted to gain under 4 meV more in the first or 8 meV in the second, and that gain is counted. One that runs out of steps may have up to 50 meV left. The size correction (after Kumagai and Oba) uses a static permittivity of 17 to 20 by axis, from our DFT code's perturbation theory with r²SCAN. That functional gives this crystal a direct gap of only 0.19 eV, so the permittivity is a rough one, from a coarse k-mesh that avoids the points of high symmetry.", "VASP then ran HSE06 on two of the defect's structures and on the perfect cell, with the atoms held. Those are the states that were stable in r²SCAN or might become so, and the hybrid hasn't tested any other charge. The valence-band top is the perfect cell's highest level, moved by r²SCAN's step from its k-point to the true top, and the gap of 0.4 eV is HSE06's by our DFT code. Spin–orbit coupling is left out, and may narrow that gap by up to a few tenths of an eV.", "As the Fermi level rises through the gap, the defect's charge goes from +1 to 0. (+1/0) isn't settled: at a charge of 0, not every starting structure settled in the search for a distortion that traps its electron. It isn't known whether the defect can turn negative.", "Counting from the valence-band top, the study from r²SCAN+rVV10's energies, in the same gap, has (+1/0) not settled.", "At a charge of +1, it has 9 Ca at 3.19 to 3.51 Å, where Sb had 9 Ca at 3.15 to 3.42 Å.", "At a charge of −1 the extra electrons spread widely from each of the search's usual starting structures that settled in PBEsol, whose conduction band lies too low. So four distorted starting structures were relaxed again at a k-point where that band lies 0.66 eV higher. None gave a settled structure with those electrons localised in the gap. A DX centre isn't ruled out.", "These further numbers aren't settled. By HSE06's own states, at +1 and 0, (+1/0) lies 0.12 eV inside the conduction band.", "The remaining notes are on the crystal's structure and ground state.", "In r²SCAN+rVV10, a gap as narrow as this crystal's is often half the real one, or less."]}, "run_times": {"this_property": ["Our DFT code, r²SCAN single point, 2 runs (6 atoms): 4 s (75 k-points) and 7 s (243 k-points) on 4 vCPUs (AMD EPYC).", "Our DFT code, r²SCAN single point with band energies, 2 runs (6 atoms, 147 k-points): 8 s (bands at 10 k-points) and 9 s (bands at 67 k-points) on 4 vCPUs (AMD EPYC).", "Our DFT code, HSE06 single point with band energies, 2 runs (6 atoms, 72 k-points): 44 s (bands at 2 k-points) and 61 s (bands at 3 k-points) on 16 vCPUs (Intel Xeon).", "Our DFT code, r²SCAN single point with band energies (6 atoms, 147 k-points, bands at 4 k-points): 11 s on 4 vCPUs (Intel Xeon).", "Our DFT code, r²SCAN DFPT permittivity and Born charges with their ground state (6 atoms, 75 k-points): 7.8 min on 4 vCPUs (Intel Xeon).", "Our DFT code, r²SCAN DFPT Γ-point phonons with their ground state (6 atoms, 75 k-points): 21 min on 4 vCPUs (Intel Xeon).", "pydefect, finite-size charge corrections, 11 runs: 2 to 3 s each on 4 vCPUs, summing to 29 s.", "Its runs, timed or not, include those on the perfect crystal, and the semilocal search for the defect's structures."]}}